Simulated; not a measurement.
{"material": "LaIr₅ on diamond(111)", "family": "contacts to diamond", "design": {"semiconductor": "diamond", "face": "(111)", "contact": "LaIr5", "termination": null}, "name": "LaIr₅ on diamond(111)", "semiconductor": "diamond", "semiconductor_face": "(111)", "contact": "LaIr5", "contact_structure": "relaxed from COD 1523280", "contact_space_group": "P6/mmm", "spin": "none, so any magnetic order is left out", "terminating_element": null, "segregated_element": null, "method": "Periodic cells of alternating semiconductor and contact, each with two interfaces and its own orientation of the contact, which takes the strain. The learned potential PET-MAD chose each cell's endings and arrangement. Our DFT code then relaxed all but the semiconductor's middle in r²SCAN (PAW, 480 eV). A barrier joins r²SCAN's Fermi level to the bulk's HSE06 band edges through the electrostatic potential in that middle, with spin–orbit coupling in the valence edge. It and the interface energy are means of the cell's two interfaces. The interface energy is against the bulk semiconductor and the strained contact, whose strain energy is the learned potential's, at the chemical potentials given, which are in the middle of any range that is left free, and against the pure element for any added atoms. That with no reservoir has each cell at the potentials that favour it least, of those that the two crystals allow. A relaxation has settled once its forces are under 0.12 eV/Å and the next step promises under 0.03 eV, or once they are under 0.35 eV/Å and two steps have gained under 0.03 eV.", "check_against_measurements": {"summary": "This method failed its comparison with measurements on such contacts. Against published hole barriers of 38 contacts on bare or terminated diamond, it was 0.62 eV off (root mean square), and 0.31 eV too high on average. The difference between two contacts or terminations was 0.66 eV off, which ties with the 0.67 eV of predicting none. Compounds and interface energies are unchecked. That comparison came before terminated faces were made to keep their order, and a rerun of most of those cases was no better. The calculated gap is 5.30 eV, against a measured 5.47 (as quoted by Baumann and Nemanich, Journal of Applied Physics 83, 2072, 1998). So these values are this method's, and aren't known to be a real contact's.", "properties": {}}, "notes": ["every interface is clean and at 0 K; the search lets the outer 3 to 4 Å of each crystal mix, which for a reactive metal can take up most or all of the contact, as that may be only 11 Å thick", "the search is short and can miss the lowest arrangement, and the barriers have no image lowering or band bending", "the k-mesh is shifted to leave out the zone's centre, so states at a band's very edge aren't sampled; a negative barrier means that the Fermi level lies in the band, and its size is rough", "VASP supplied the band edges' small steps from the k-mesh to the true extrema, and the spin–orbit shift"], "electron_barrier_eV": 3.96, "hole_barrier_eV": 1.34, "hse06_band_gap_eV": 5.3, "interface_energy_J_per_m2": 3.36, "interface_energy_with_no_reservoir_J_per_m2": 3.51, "values_are": "means over the cells", "cells_without_a_result": 0, "barrier_standard_error_eV": 0.14, "barrier_standard_error_is": "from these cells' scatter", "chemical_potentials_against_the_elements_eV": {"C": 0.0, "La": -0.94, "Ir": -0.19}, "cells": [{"contact_face": "(10-10)", "contact_strains_percent": [1.3, -5.9], "area_angstrom2": 22.0, "formula": "C72Ir16La4", "electron_barrier_eV": 3.82, "hole_barrier_eV": 1.48, "interface_energy_J_per_m2": 3.21, "k_mesh": [6, 6, 1], "largest_force_eV_per_angstrom": 0.296, "relaxation_settled": true, "thickest_mixed_layer_angstrom": 0.0, "contact_atoms": 20, "contact_atoms_over_3.6_angstrom_from_the_semiconductors": 16, "structure_from_the_learned_potential": {"lattice_angstrom": [[0.0, 4.361, 0.0], [-5.035, 0.0, 0.0], [-1.258, 0.595, 35.338]], "species": ["Ir", "Ir", "Ir", "Ir", "La", "Ir", "C", "C", "C", "C", "C", "C", "C", "C", "C", "C", "C", "C", "C", "C", "C", "C", "C", "C", "C", "C", "C", "C", "C", "C", "C", "C", "C", "C", "C", "C", "C", "C", "C", "C", "C", "C", "C", "C", "C", "C", "C", "C", "C", "C", "C", "C", "C", "C", "C", "C", "C", "C", "C", "C", "C", "C", "C", "C", "C", "C", "C", "C", "C", "C", "C", "C", "C", "C", "C", "C", "C", "C", "Ir", "La", "Ir", "Ir", "Ir", "Ir", "La", "Ir", "Ir", "Ir", "Ir", "Ir", "La", "Ir"], "cartesian_positions_angstrom": [[-2.491, 3.703, -13.686], [-3.838, 1.527, -12.981], [-1.318, 1.538, -12.665], [-0.051, 3.692, -12.061], [-2.597, 3.873, -10.657], [-0.054, 1.578, -10.302], [-1.21, 0.751, -8.497], [-3.823, 0.745, -8.482], [0.001, 2.852, -8.479], [-2.515, 2.919, -8.422], [-2.514, 1.475, -8.05], [-1.249, 3.625, -8.038], [-3.781, 3.62, -8.033], [0.002, 1.445, -7.911], [-1.246, 3.641, -6.423], [-2.512, 1.439, -6.422], [-3.785, 3.632, -6.421], [-5.034, 1.448, -6.377], [-2.519, -0.004, -5.921], [-1.257, 2.181, -5.912], [-3.768, 2.181, -5.911], [0.0, -0.007, -5.901], [-2.524, 4.352, -4.369], [-1.259, 2.183, -4.374], [-3.768, 2.183, -4.364], [-5.031, 4.355, -4.365], [-3.78, 0.727, -3.858], [0.006, 2.911, -3.853], [-1.257, 0.72, -3.865], [-2.515, 2.91, -3.848], [-3.777, 0.727, -2.313], [0.0, 2.907, -2.313], [-1.259, 0.727, -2.313], [-2.518, 2.907, -2.313], [-2.518, 1.454, -1.799], [-3.777, 3.634, -1.799], [0.0, 1.454, -1.799], [-1.259, 3.634, -1.799], [-2.518, 1.454, -0.257], [-3.777, 3.634, -0.257], [0.0, 1.454, -0.257], [-1.259, 3.634, -0.257], [-1.259, 2.18, 0.257], [-2.518, 4.361, 0.257], [-3.777, 2.18, 0.257], [0.0, 4.361, 0.257], [-1.259, 2.18, 1.799], [-2.518, 4.361, 1.799], [-3.777, 2.18, 1.799], [0.0, 4.361, 1.799], [0.0, 2.907, 2.313], [-1.259, 0.727, 2.313], [-2.518, 2.907, 2.313], [-3.777, 0.727, 2.313], [-0.002, 2.911, 3.861], [-1.264, 0.724, 3.857], [-2.517, 2.903, 3.861], [-3.777, 0.724, 3.856], [-3.774, 3.635, 4.369], [-0.008, 1.448, 4.369], [-1.261, 3.633, 4.376], [-2.514, 1.451, 4.374], [-3.777, 3.633, 5.902], [-0.006, 1.455, 5.914], [-2.517, 1.451, 5.919], [-1.264, 3.625, 5.93], [-3.779, 2.181, 6.381], [-2.528, 4.351, 6.432], [-5.03, 4.354, 6.424], [-1.262, 2.186, 6.426], [-3.773, 2.185, 7.912], [-5.032, 0.012, 8.044], [-2.533, 0.007, 8.045], [-1.264, 2.16, 8.043], [-1.264, 0.722, 8.419], [-2.567, 2.876, 8.481], [-3.78, 0.788, 8.487], [-4.99, 2.871, 8.479], [-3.837, 2.07, 10.31], [-1.348, 4.129, 10.656], [-3.837, 4.308, 12.068], [-0.068, 2.103, 12.664], [-2.585, 2.115, 12.998], [-1.221, 4.296, 13.683], [-3.771, 4.297, 15.235], [-1.26, 2.116, 15.283], [-1.241, 4.296, 16.978], [-5.073, 2.117, 17.777], [-2.557, 2.117, 17.566], [-3.751, 4.297, 18.366], [-1.256, 4.294, 20.11], [-3.781, 2.112, 20.062]]}, "structure_relaxed_in_r2scan": {"lattice_angstrom": [[0.0, 4.361, 0.0], [-5.035, 0.0, 0.0], [-1.241, 0.521, 35.309]], "species": ["Ir", "Ir", "Ir", "Ir", "La", "Ir", "C", "C", "C", "C", "C", "C", "C", "C", "C", "C", "C", "C", "C", "C", "C", "C", "C", "C", "C", "C", "C", "C", "C", "C", "C", "C", "C", "C", "C", "C", "C", "C", "C", "C", "C", "C", "C", "C", "C", "C", "C", "C", "C", "C", "C", "C", "C", "C", "C", "C", "C", "C", "C", "C", "C", "C", "C", "C", "C", "C", "C", "C", "C", "C", "C", "C", "C", "C", "C", "C", "C", "C", "Ir", "La", "Ir", "Ir", "Ir", "Ir", "La", "Ir", "Ir", "Ir", "Ir", "Ir", "La", "Ir"], "cartesian_positions_angstrom": [[-2.573, 3.736, -13.693], [-3.909, 1.542, -13.006], [-1.381, 1.568, -12.597], [-0.091, 3.727, -12.072], [-2.646, 3.89, -10.611], [-0.082, 1.596, -10.35], [-1.215, 0.752, -8.492], [-3.82, 0.753, -8.484], [-0.001, 2.841, -8.494], [-2.514, 2.905, -8.385], [-2.517, 1.46, -8.052], [-1.244, 3.624, -8.049], [-3.788, 3.626, -8.045], [-0.001, 1.448, -7.901], [-1.259, 3.642, -6.427], [-2.521, 1.456, -6.429], [-3.785, 3.642, -6.426], [-5.036, 1.447, -6.384], [-2.521, 0.008, -5.934], [-1.259, 2.183, -5.918], [-3.78, 2.186, -5.916], [-0.005, -0.003, -5.906], [-2.521, 4.363, -4.373], [-1.27, 2.187, -4.369], [-3.776, 2.184, -4.367], [-5.041, 4.356, -4.361], [-3.781, 0.728, -3.858], [-0.005, 2.905, -3.855], [-1.264, 0.731, -3.858], [-2.523, 2.912, -3.854], [-3.777, 0.727, -2.313], [0.0, 2.907, -2.313], [-1.259, 0.727, -2.313], [-2.518, 2.907, -2.313], [-2.518, 1.454, -1.799], [-3.777, 3.634, -1.799], [0.0, 1.454, -1.799], [-1.259, 3.634, -1.799], [-2.518, 1.454, -0.257], [-3.777, 3.634, -0.257], [0.0, 1.454, -0.257], [-1.259, 3.634, -0.257], [-1.259, 2.18, 0.257], [-2.518, 4.361, 0.257], [-3.777, 2.18, 0.257], [0.0, 4.361, 0.257], [-1.259, 2.18, 1.799], [-2.518, 4.361, 1.799], [-3.777, 2.18, 1.799], [0.0, 4.361, 1.799], [0.0, 2.907, 2.313], [-1.259, 0.727, 2.313], [-2.518, 2.907, 2.313], [-3.777, 0.727, 2.313], [0.002, 2.908, 3.858], [-1.259, 0.724, 3.854], [-2.515, 2.908, 3.858], [-3.778, 0.732, 3.854], [-3.774, 3.642, 4.361], [-0.006, 1.452, 4.368], [-1.257, 3.634, 4.373], [-2.512, 1.452, 4.365], [-3.775, 3.632, 5.906], [-0.003, 1.455, 5.918], [-2.514, 1.452, 5.914], [-1.255, 3.639, 5.934], [-3.774, 2.182, 6.384], [-2.525, 4.357, 6.426], [-5.023, 4.357, 6.427], [-1.26, 2.19, 6.428], [-3.778, 2.181, 7.9], [-5.023, 0.002, 8.049], [-2.531, 0.008, 8.044], [-1.262, 2.17, 8.05], [-1.255, 0.725, 8.384], [-2.563, 2.881, 8.48], [-3.783, 0.789, 8.491], [-4.994, 2.874, 8.49], [-3.857, 2.036, 10.347], [-1.387, 4.101, 10.61], [-3.868, 4.268, 12.069], [-0.116, 2.066, 12.597], [-2.644, 2.094, 13.006], [-1.305, 4.26, 13.69], [-3.862, 4.275, 15.251], [-1.343, 2.093, 15.239], [-1.308, 4.258, 16.866], [-5.155, 2.082, 17.865], [-2.638, 2.075, 17.443], [-3.818, 4.26, 18.441], [-1.337, 4.244, 20.057], [-3.854, 2.063, 20.066]]}}, {"contact_face": "(11-21)", "contact_strains_percent": [-0.6, -5.9], "area_angstrom2": 43.9, "formula": "C144Ir29La6", "electron_barrier_eV": 4.1, "hole_barrier_eV": 1.2, "interface_energy_J_per_m2": 3.5, "k_mesh": [4, 4, 1], "largest_force_eV_per_angstrom": 0.265, "relaxation_settled": true, "thickest_mixed_layer_angstrom": 0.0, "contact_atoms": 35, "contact_atoms_over_3.6_angstrom_from_the_semiconductors": 23, "structure_from_the_learned_potential": {"lattice_angstrom": [[-1.259, 6.541, 0.0], [-6.294, -2.18, 0.0], [1.326, 2.069, 32.897]], "species": ["Ir", "Ir", "La", "Ir", "Ir", "Ir", "La", "Ir", "Ir", "Ir", "Ir", "C", "C", "C", "C", "C", "C", "C", "C", "C", "C", "C", "C", "C", "C", "C", "C", "C", "C", "C", "C", "C", "C", "C", "C", "C", "C", "C", "C", "C", "C", "C", "C", "C", "C", "C", "C", "C", "C", "C", "C", "C", "C", "C", "C", "C", "C", "C", "C", "C", "C", "C", "C", "C", "C", "C", "C", "C", "C", "C", "C", "C", "C", "C", "C", "C", "C", "C", "C", "C", "C", "C", "C", "C", "C", "C", "C", "C", "C", "C", "C", "C", "C", "C", "C", "C", "C", "C", "C", "C", "C", "C", "C", "C", "C", "C", "C", "C", "C", "C", "C", "C", "C", "C", "C", "C", "C", "C", "C", "C", "C", "C", "C", "C", "C", "C", "C", "C", "C", "C", "C", "C", "C", "C", "C", "C", "C", "C", "C", "C", "C", "C", "C", "C", "C", "C", "C", "C", "C", "C", "C", "C", "C", "C", "C", "Ir", "Ir", "Ir", "Ir", "La", "Ir", "Ir", "La", "Ir", "Ir", "Ir", "Ir", "La", "Ir", "Ir", "Ir", "Ir", "Ir", "La", "Ir", "Ir", "Ir", "Ir", "Ir"], "cartesian_positions_angstrom": [[-2.692, -0.036, -13.024], [-6.431, 2.158, -12.998], [-5.753, -1.107, -13.061], [-4.673, 4.06, -12.536], [-1.886, 2.428, -12.558], [-4.27, 1.515, -11.861], [-2.456, 4.902, -10.83], [-6.381, 0.608, -10.63], [-5.812, 3.132, -10.46], [-2.306, 1.573, -10.195], [-4.053, -0.753, -10.25], [-6.285, 0.7, -8.516], [-5.066, 2.92, -8.499], [-1.218, 5.098, -8.489], [-2.504, 2.867, -8.476], [-3.833, 5.107, -8.483], [-1.283, 0.745, -8.468], [-3.78, 0.704, -8.432], [-4.991, -1.429, -8.42], [-2.52, 5.822, -8.07], [-3.79, 3.628, -8.07], [-1.234, 3.625, -8.031], [-5.05, 1.458, -8.03], [-6.29, -0.731, -8.019], [-6.29, 3.643, -7.957], [-2.519, 1.442, -7.922], [-3.77, -0.717, -7.878], [-1.254, 3.625, -6.441], [-6.29, -0.727, -6.429], [-2.52, 5.806, -6.43], [-5.038, 1.446, -6.432], [-3.781, 3.628, -6.443], [-6.287, 3.641, -6.4], [-2.516, 1.449, -6.387], [-3.772, -0.726, -6.368], [-2.516, 4.349, -5.938], [-6.297, -2.18, -5.921], [-6.295, 2.178, -5.923], [-1.252, 2.177, -5.912], [-3.778, 2.178, -5.919], [-5.036, -0.004, -5.897], [-5.029, 4.36, -5.895], [-2.513, -0.004, -5.896], [-2.519, 4.36, -4.374], [-6.292, 2.182, -4.373], [-6.298, -2.187, -4.37], [-3.779, 2.183, -4.37], [-1.257, 2.181, -4.366], [-5.038, 0.002, -4.358], [-5.037, 4.354, -4.355], [-2.511, -0.004, -4.357], [-5.042, -1.458, -3.854], [-6.297, 0.731, -3.853], [-3.778, 5.083, -3.852], [-3.774, 0.731, -3.851], [-5.034, 2.904, -3.852], [-1.258, 5.082, -3.857], [-1.257, 0.725, -3.853], [-2.517, 2.906, -3.856], [-5.036, -1.454, -2.313], [-6.294, 0.727, -2.313], [-3.777, 5.088, -2.313], [-3.777, 0.727, -2.313], [-5.036, 2.907, -2.313], [-1.259, 5.088, -2.313], [-1.259, 0.727, -2.313], [-2.518, 2.907, -2.313], [-3.777, -0.727, -1.799], [-5.036, 1.454, -1.799], [-2.518, 5.814, -1.799], [-2.518, 1.454, -1.799], [-3.777, 3.634, -1.799], [-6.294, 3.634, -1.799], [-6.294, -0.727, -1.799], [-1.259, 3.634, -1.799], [-3.777, -0.727, -0.257], [-5.036, 1.454, -0.257], [-2.518, 5.814, -0.257], [-2.518, 1.454, -0.257], [-3.777, 3.634, -0.257], [-6.294, 3.634, -0.257], [-6.294, -0.727, -0.257], [-1.259, 3.634, -0.257], [-2.518, 0.0, 0.257], [-3.777, 2.18, 0.257], [-6.294, -2.18, 0.257], [-1.259, 2.18, 0.257], [-2.518, 4.361, 0.257], [-5.036, 4.361, 0.257], [-5.036, 0.0, 0.257], [-6.294, 2.18, 0.257], [-2.518, 0.0, 1.799], [-3.777, 2.18, 1.799], [-6.294, -2.18, 1.799], [-1.259, 2.18, 1.799], [-2.518, 4.361, 1.799], [-5.036, 4.361, 1.799], [-5.036, 0.0, 1.799], [-6.294, 2.18, 1.799], [-1.259, 0.727, 2.313], [-2.518, 2.907, 2.313], [-5.036, -1.454, 2.313], [-6.294, 0.727, 2.313], [-1.259, 5.088, 2.313], [-3.777, 5.088, 2.313], [-3.777, 0.727, 2.313], [-5.036, 2.907, 2.313], [-1.269, 0.723, 3.856], [-2.518, 2.91, 3.853], [-5.039, -1.452, 3.848], [-6.292, 0.727, 3.854], [-1.258, 5.083, 3.853], [-3.774, 5.084, 3.856], [-3.779, 0.725, 3.849], [-5.036, 2.912, 3.856], [-3.775, -0.73, 4.36], [-6.305, -0.731, 4.357], [-5.033, 1.461, 4.359], [-6.3, 3.637, 4.366], [-2.527, 1.459, 4.368], [-2.512, 5.807, 4.37], [-3.773, 3.63, 4.374], [-1.259, 3.631, 4.369], [-3.781, -0.729, 5.89], [-6.3, -0.733, 5.899], [-5.036, 1.46, 5.899], [-6.296, 3.637, 5.913], [-2.521, 1.451, 5.914], [-2.516, 5.816, 5.93], [-3.776, 3.623, 5.932], [-1.265, 3.633, 5.92], [-5.043, 0.004, 6.372], [-5.032, 4.357, 6.4], [-2.52, -0.004, 6.402], [-6.297, 2.18, 6.408], [-1.259, 2.178, 6.412], [-3.781, 2.167, 6.439], [-6.29, -2.174, 6.435], [-2.521, 4.359, 6.44], [-5.046, 0.004, 7.896], [-2.519, 0.003, 7.939], [-5.04, 4.352, 7.94], [-6.298, 2.192, 7.97], [-1.266, 2.179, 7.98], [-3.783, 2.164, 8.081], [-2.519, 4.356, 8.081], [-6.295, -2.172, 8.094], [-3.793, 0.663, 8.42], [-4.99, -1.412, 8.416], [-6.285, 0.73, 8.43], [-3.833, 5.116, 8.451], [-1.237, 5.091, 8.475], [-1.293, 0.745, 8.508], [-5.062, 2.918, 8.51], [-2.51, 2.866, 8.504], [-3.894, -0.691, 10.166], [-6.044, 0.685, 10.48], [-1.818, 1.155, 10.568], [-5.642, 3.161, 10.597], [-2.454, 4.369, 10.778], [-5.874, -1.586, 11.758], [-4.722, 4.592, 12.642], [-4.251, 1.229, 12.819], [-1.738, -0.003, 13.044], [-1.077, 2.529, 12.78], [-6.609, 2.842, 13.165], [-2.594, 4.178, 14.122], [-5.995, -1.688, 15.306], [-4.85, 3.281, 15.049], [-2.24, 1.759, 15.071], [-6.768, 1.459, 15.457], [-2.838, -0.783, 15.428], [-4.336, 1.162, 16.37], [-2.735, 3.936, 17.672], [-6.395, 0.168, 17.686], [-4.162, -1.135, 17.653], [-2.112, 0.628, 17.616], [-5.902, 2.83, 17.58], [-6.276, -2.219, 18.882]]}, "structure_relaxed_in_r2scan": {"lattice_angstrom": [[-1.259, 6.541, 0.0], [-6.294, -2.18, 0.0], [1.328, 1.945, 32.961]], "species": ["Ir", "Ir", "La", "Ir", "Ir", "Ir", "La", "Ir", "Ir", "Ir", "Ir", "C", "C", "C", "C", "C", "C", "C", "C", "C", "C", "C", "C", "C", "C", "C", "C", "C", "C", "C", "C", "C", "C", "C", "C", "C", "C", "C", "C", "C", "C", "C", "C", "C", "C", "C", "C", "C", "C", "C", "C", "C", "C", "C", "C", "C", "C", "C", "C", "C", "C", "C", "C", "C", "C", "C", "C", "C", "C", "C", "C", "C", "C", "C", "C", "C", "C", "C", "C", "C", "C", "C", "C", "C", "C", "C", "C", "C", "C", "C", "C", "C", "C", "C", "C", "C", "C", "C", "C", "C", "C", "C", "C", "C", "C", "C", "C", "C", "C", "C", "C", "C", "C", "C", "C", "C", "C", "C", "C", "C", "C", "C", "C", "C", "C", "C", "C", "C", "C", "C", "C", "C", "C", "C", "C", "C", "C", "C", "C", "C", "C", "C", "C", "C", "C", "C", "C", "C", "C", "C", "C", "C", "C", "C", "C", "Ir", "Ir", "Ir", "Ir", "La", "Ir", "Ir", "La", "Ir", "Ir", "Ir", "Ir", "La", "Ir", "Ir", "Ir", "Ir", "Ir", "La", "Ir", "Ir", "Ir", "Ir", "Ir"], "cartesian_positions_angstrom": [[-2.66, 0.042, -13.037], [-6.371, 2.198, -13.024], [-5.664, -1.015, -13.121], [-4.594, 4.103, -12.55], [-1.85, 2.525, -12.63], [-4.233, 1.564, -11.865], [-2.432, 4.924, -10.798], [-6.376, 0.652, -10.655], [-5.735, 3.165, -10.458], [-2.261, 1.592, -10.249], [-4.022, -0.686, -10.225], [-6.291, 0.713, -8.525], [-5.065, 2.914, -8.498], [-1.213, 5.1, -8.491], [-2.505, 2.851, -8.489], [-3.842, 5.114, -8.485], [-1.283, 0.761, -8.475], [-3.79, 0.686, -8.437], [-4.999, -1.418, -8.429], [-2.522, 5.827, -8.087], [-3.79, 3.63, -8.085], [-1.25, 3.631, -8.038], [-5.043, 1.449, -8.038], [-6.296, -0.718, -8.022], [-6.286, 3.652, -7.966], [-2.526, 1.439, -7.918], [-3.781, -0.724, -7.86], [-1.254, 3.631, -6.446], [-6.298, -0.732, -6.432], [-2.523, 5.806, -6.445], [-5.039, 1.45, -6.439], [-3.776, 3.627, -6.449], [-6.293, 3.644, -6.415], [-2.522, 1.444, -6.386], [-3.772, -0.726, -6.36], [-2.516, 4.351, -5.942], [-6.3, -2.186, -5.926], [-6.295, 2.182, -5.926], [-1.257, 2.183, -5.916], [-3.781, 2.177, -5.922], [-5.046, 0.001, -5.901], [-5.032, 4.355, -5.903], [-2.511, -0.005, -5.89], [-2.521, 4.354, -4.373], [-6.294, 2.181, -4.372], [-6.302, -2.181, -4.372], [-3.784, 2.181, -4.372], [-1.253, 2.179, -4.368], [-5.045, 0.002, -4.362], [-5.034, 4.354, -4.364], [-2.513, -0.006, -4.356], [-5.039, -1.456, -3.858], [-6.296, 0.731, -3.852], [-3.777, 5.082, -3.852], [-3.779, 0.725, -3.856], [-5.035, 2.906, -3.852], [-1.262, 5.086, -3.862], [-1.261, 0.724, -3.851], [-2.518, 2.898, -3.86], [-5.036, -1.454, -2.313], [-6.294, 0.727, -2.313], [-3.777, 5.088, -2.313], [-3.777, 0.727, -2.313], [-5.036, 2.907, -2.313], [-1.259, 5.088, -2.313], [-1.259, 0.727, -2.313], [-2.518, 2.907, -2.313], [-3.777, -0.727, -1.799], [-5.036, 1.454, -1.799], [-2.518, 5.814, -1.799], [-2.518, 1.454, -1.799], [-3.777, 3.634, -1.799], [-6.294, 3.634, -1.799], [-6.294, -0.727, -1.799], [-1.259, 3.634, -1.799], [-3.777, -0.727, -0.257], [-5.036, 1.454, -0.257], [-2.518, 5.814, -0.257], [-2.518, 1.454, -0.257], [-3.777, 3.634, -0.257], [-6.294, 3.634, -0.257], [-6.294, -0.727, -0.257], [-1.259, 3.634, -0.257], [-2.518, 0.0, 0.257], [-3.777, 2.18, 0.257], [-6.294, -2.18, 0.257], [-1.259, 2.18, 0.257], [-2.518, 4.361, 0.257], [-5.036, 4.361, 0.257], [-5.036, 0.0, 0.257], [-6.294, 2.18, 0.257], [-2.518, 0.0, 1.799], [-3.777, 2.18, 1.799], [-6.294, -2.18, 1.799], [-1.259, 2.18, 1.799], [-2.518, 4.361, 1.799], [-5.036, 4.361, 1.799], [-5.036, 0.0, 1.799], [-6.294, 2.18, 1.799], [-1.259, 0.727, 2.313], [-2.518, 2.907, 2.313], [-5.036, -1.454, 2.313], [-6.294, 0.727, 2.313], [-1.259, 5.088, 2.313], [-3.777, 5.088, 2.313], [-3.777, 0.727, 2.313], [-5.036, 2.907, 2.313], [-1.256, 0.725, 3.857], [-2.514, 2.906, 3.856], [-5.034, -1.456, 3.851], [-6.294, 0.728, 3.859], [-1.254, 5.085, 3.856], [-3.775, 5.087, 3.858], [-3.77, 0.727, 3.851], [-5.031, 2.908, 3.858], [-3.775, -0.728, 4.362], [-6.294, -0.731, 4.364], [-5.028, 1.456, 4.361], [-6.295, 3.634, 4.366], [-2.515, 1.456, 4.37], [-2.509, 5.808, 4.367], [-3.766, 3.633, 4.37], [-1.262, 3.635, 4.374], [-3.761, -0.734, 5.893], [-6.291, -0.727, 5.908], [-5.031, 1.456, 5.903], [-6.29, 3.632, 5.916], [-2.514, 1.458, 5.918], [-2.505, 5.818, 5.932], [-3.767, 3.623, 5.933], [-1.255, 3.634, 5.932], [-5.028, -0.001, 6.374], [-5.027, 4.348, 6.406], [-2.503, 0.005, 6.406], [-6.287, 2.181, 6.419], [-1.252, 2.179, 6.426], [-3.779, 2.169, 6.449], [-6.282, -2.172, 6.435], [-2.515, 4.362, 6.438], [-5.038, 0.003, 7.9], [-2.519, 0.011, 7.941], [-5.04, 4.348, 7.948], [-6.296, 2.187, 7.984], [-1.26, 2.184, 7.995], [-3.788, 2.168, 8.092], [-2.526, 4.36, 8.11], [-6.294, -2.168, 8.118], [-3.79, 0.671, 8.446], [-4.99, -1.415, 8.424], [-6.276, 0.725, 8.436], [-3.839, 5.124, 8.462], [-1.244, 5.091, 8.45], [-1.297, 0.746, 8.518], [-5.062, 2.919, 8.532], [-2.518, 2.874, 8.494], [-3.849, -0.707, 10.173], [-6.031, 0.688, 10.483], [-1.776, 1.1, 10.611], [-5.592, 3.15, 10.65], [-2.458, 4.336, 10.785], [-5.825, -1.557, 11.774], [-4.702, 4.581, 12.712], [-4.216, 1.207, 12.818], [-1.663, 0.001, 13.102], [-1.022, 2.512, 12.819], [-6.605, 2.854, 13.213], [-2.563, 4.153, 14.187], [-5.953, -1.709, 15.414], [-4.862, 3.253, 15.04], [-2.195, 1.72, 15.073], [-6.711, 1.424, 15.466], [-2.782, -0.795, 15.44], [-4.279, 1.154, 16.453], [-2.678, 3.921, 17.672], [-6.336, 0.155, 17.747], [-4.088, -1.149, 17.701], [-2.042, 0.604, 17.585], [-5.871, 2.813, 17.572], [-6.216, -2.202, 18.901]]}}], "notes_on_the_results": {"notes": ["the search could add or remove atoms at the chemical potentials given, as if from a reservoir, and the interface energy includes what that gained; had the two crystals been their only source, with pure elements left over, the same cells would give 3.51 J/m², or less if those elements reacted in turn"]}, "run_times": ["structure search with the learned potential PET-MAD, 3 runs (92 to 179 atoms): 843 to 1,383 s each on 16 vCPUs (AMD EPYC).", "r²SCAN relaxation in our DFT code, 2 runs (92 to 179 atoms): 249 to 478 s each on 16 vCPUs (AMD EPYC, Intel Xeon).", "r²SCAN single point in our DFT code (92 atoms): 117 s on 16 vCPUs (AMD EPYC).", "r²SCAN single point in our DFT code (179 atoms): 113 s on 16 vCPUs (Intel Xeon)."]}